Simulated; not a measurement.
{"formula": "Ti2NbZn6", "space_group": "P6/mmm", "property": "magnetic ordering temperature, exchange couplings and magnons", "method": {"name": "r²SCAN linear response, with a classical Monte Carlo", "program": "The DFT code and UppASD 6.0.2"}, "notes": ["The spins are turned slightly, with all the electrons free to relax, and the energy is mapped on E = −Σ J e·e over pairs of unit vectors, so a positive J favours parallel spins.", "The model leaves out anisotropy, which can hold a collinear order against a small gain.", "The Curie–Weiss temperature is much rougher than an ordering temperature, and can have the wrong sign where couplings compete.", "A coupling's neighbours are the number of such pairs that an atom of its first site has, on average."], "caution": "Some of these results are doubtful; see the notes after them.", "structure": {"cell": {"a": 7.307, "c": 2.93}, "sites": [["Ti", "2c", "1/3", "2/3", 0], ["Nb", "1a", 0, 0, 0], ["Zn", "6k", 0.3341, 0, 0.5]], "relaxed_in": "r²SCAN", "starting_structure": "a calculated one from the Alexandria database"}, "values": {"neel_temperature_K": null, "mean_field_temperature_K": null, "curie_weiss_temperature_K": 93, "model_keeps_the_order": false, "magnon_bandwidth_meV": null, "mean_spins_with_what_they_induce_μB": {"Ti": 0.53}, "chief_couplings": [{"pair": "Ti–Ti", "distance_Å": 2.93, "neighbours": 2, "spins": "parallel", "J_meV": 4.68}, {"pair": "Ti–Ti", "distance_Å": 4.22, "neighbours": 3, "spins": "67% opposed", "J_meV": -1.92}, {"pair": "Ti–Ti", "distance_Å": 5.14, "neighbours": 4, "spins": "opposed", "J_meV": 0.33}, {"pair": "Ti–Ti", "distance_Å": 5.14, "neighbours": 2, "spins": "parallel", "J_meV": 0.13}, {"pair": "Ti–Ti", "distance_Å": 5.86, "neighbours": 2, "spins": "parallel", "J_meV": 2.95}, {"pair": "Ti–Ti", "distance_Å": 7.87, "neighbours": 8, "spins": "opposed", "J_meV": 0.46}, {"pair": "Ti–Ti", "distance_Å": 7.87, "neighbours": 4, "spins": "parallel", "J_meV": 0.23}, {"pair": "Ti–Ti", "distance_Å": 8.44, "neighbours": 3, "spins": "parallel", "J_meV": 1.4}, {"pair": "Ti–Ti", "distance_Å": 8.79, "neighbours": 2, "spins": "parallel", "J_meV": 1.13}]}, "ground_state": {"method": "r²SCAN", "program": "dft", "energy_above_hull_meV_per_atom": 86, "magnetic_order": "antiferromagnetic", "kind_of_order_is_decided_in_this_method": false}, "notes_on_the_results": {"notes": ["In this calculation it is a metal.", "All of one atom's couplings add up to: Ti +23.6 meV. In such a sum each counts as positive where it favours this order. The model fades them out between 12 and 24 Å, and each sum is of the faded ones, though the chief couplings are given whole. Couplings that aren't listed change these sums markedly. Pairs that the crystal's symmetry relates have different couplings in this order, which no Heisenberg model on a rigid lattice would give. The couplings are therefore averaged, and then add up to: Ti +25.9 meV. In the model, parallel spins lie 0.92 meV per spin above this order, with the structure held.", "In the model this order is stable against every small turn, so no spiral, canting or other order lies lower. That is for the averaged couplings. With those that were calculated, a small turn lowers this order's energy markedly, so a canted state or another order may lie lower.", "In a classical Monte Carlo (UppASD) it orders at 74 K, against 100 K in mean field. Moments this small change their size as they turn, which the model leaves out, so the temperatures may be wrong by a factor of two or more.", "Magnons, by UppASD's linear spin-wave theory without anisotropy: their band is 142 meV wide, and long waves travel at 13 km/s in the fastest direction. The long waves' speed in the slowest direction couldn't be settled. But the long waves depend too much on distant couplings for that to be given as a value. The higher magnons would be broadened by the electrons' spin flips. The model holds these small moments at a fixed size, so its magnons may be far off.", "Since the couplings that were calculated leave this order far from stable, neither its ordering temperatures nor its magnons count as values.", "The response is on a k-mesh of 320 points, with a smearing of 0.1 eV.", "A metal's distant couplings converge slowly. In our test on 142 metals of up to 16 atoms, by the force theorem, a k-mesh 1.5 times as fine, with the couplings faded out by 36 Å, changed the mean-field temperature by a median 1%. It changed those stiffnesses and magnon speeds that we would give as values by a median 3%, and one in ten by over 14%, and it reversed the order's stability against small turns in 9 of the metals.", "The remaining notes are on the crystal's structure and ground state.", "The magnetic order is undecided, since the lowest states are too close to rank with confidence. DFT often gives a metal weak moments that the real one lacks, so this one's may not be real."]}, "run_times": {"this_property": ["r²SCAN single point (18 atoms, 60 k-points, spin-polarised, light settings): 20 s on 4 vCPUs (AMD EPYC).", "r²SCAN single point with exchange couplings (18 atoms, 320 k-points, spin-polarised): 29 min on 60 vCPUs (Intel Xeon).", "UppASD, classical Heisenberg Monte Carlo temperature scan with the model's ground state and spin waves (4 spins and 1,712 couplings per cell, supercells of some thousands of spins): 7.0 min on 2 vCPUs (Intel Xeon).", "Together these used 29 vCPU-hours."]}}